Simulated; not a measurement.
{"molecule": "Mn(CO)5", "what": "How pentacarbonylmanganese ionises, takes up an electron and breaks into ions, in the gas", "formula": "C5MnO5", "ligands": {"CO": "carbonyl"}, "about": "Each species is calculated as one molecule in vacuum, in its lowest form found. Molecules are chosen to fill series, and some have never been made.", "series": ["The ions of M(CO)5, in the gas", "The ions of Mn(CO)ₙ, in the gas", "Ions by the loss of CO from M(CO)5, in the gas", "Ions by the loss of CO from Mn(CO)ₙ, in the gas"], "method": {"program": "PySCF 2.15.1, with density fitting. Our own code converges most of its orbitals, by direct minimisation, moves the atoms, and does some of its sums in a faster order.", "structures": "Relaxed in ωB97X-D3(BJ) and def2-TZVP (def2-SVP on C and H past 12 atoms), with core potentials beyond Kr, and with diffuse s and p functions for an anion. Differences of its forces gave the harmonic vibrations. Hirshfeld's charges and spins rest on spherical, spin-restricted Hartree–Fock atoms in their ground configurations, with fractional fillings.", "search": "A neutral's shapes, conformers and spins were searched with the learned potential OrbMol-v2, and then with DFT. Each ion was relaxed in its likely spins, first in def2-SVP, from the neutral's structure, from forms that the potential proposed and, with up to 8 atoms, from stretched and bent ones. It's the lowest form that any start reached, even if its bonds changed. Other isomers weren't searched for, and may lie lower.", "energies": "Differences of single points on those structures, with all electrons and scalar relativity (X2C), in x2c-TZVPPall with diffuse s, p and d functions (on H, x2c-TZVPall with a diffuse s). Each electronic state is the lowest found in ωB97X-D3(BJ), and the other methods start from it. Open shells are unrestricted, and so is a singlet where that was found to lower it. The main method is ωB97M-V, whose VV10 term is added after convergence, and B2GP-PLYP is a double hybrid. Each species has the spin that is lowest in ωB97M-V, unless all three other functionals put another lower. PBE0, and r²SCAN more so, tend to spread a hole or an extra electron too widely, which makes such ions too stable. An anion counts only if it holds its electron, in ωB97M-V and at its own structure, since the energy of one that doesn't depends on the basis.", "shared_terms": "Every method's value includes the same spin–orbit shift, from two-component X2C with Boettger's screening, in a split-valence basis, with 30% exact and 70% non-collinear Slater exchange, whose spin part is scaled where a transition metal's spin would otherwise change. In tests that scaling itself lowered a state by up to 0.14 eV (2% of an ionisation energy), and which states had it isn't recorded. The shift can also miss much of a degenerate level's lowering, which matters most in small radicals of heavy metals. Adiabatic values and thresholds are for 0 K, with the same unscaled zero-point energies. Vertical ones have none. An affinity is positive where the anion lies below the neutral.", "neutrals_whose_search_was_refined_in_PBE0-D3(BJ)_in_dft": ["Mn(CO)5", "Mn(CO)4", "CO"]}, "checks_against_measurements": ["On 24 measured vertical ionisation energies of transition metals' compounds (d⁰ and d¹⁰ halides and oxides, metallocenes and two carbonyls), ωB97M-V is off by a mean of 0.22 eV (2.3%), which passes the limit of 5% that was set beforehand, as do its trends. It had no case like this one, so this counts as unchecked.", "On 23 measured adiabatic ionisation energies of transition metals' compounds (small oxides, carbonyls, Cp compounds and three monofluorides), ωB97M-V is off by a mean of 0.22 eV (2.9%), which passes the limit of 5% that was set beforehand, as do its trends. Its mean signed error is -1.8%, and its largest is 0.68 eV. Its differences between related molecules are 16% off, and 37 of the 38 that are clearly not zero have the right sign. The other methods' mean errors are PBE0-D3(BJ) 2.4% on 23, r²SCAN-D4 2.7% on 23, B2GP-PLYP-D3(BJ) 7.1% on 23, CCSD(T) 1.7% on 14.", "On 36 measured adiabatic electron affinities of transition metals' compounds (mostly oxides and carbonyls, with only two halides), ωB97M-V is off by a mean of 0.20 eV (9.8%), which passes the limit of 12% that was set beforehand, as do its trends. It had no case like this one, so this counts as unchecked.", "On 14 measured vertical detachment energies (two thirds of them of metal halides' closed-shell anions), ωB97M-V is off by a mean of 0.13 eV (2.7%), but that is too few to judge. It gave no value for 1 more. Its mean signed error is -2.0%, and its largest is 0.22 eV. Its differences between related molecules are 17% off, and 5 of the 5 that are clearly not zero have the right sign. The other methods' mean errors are PBE0-D3(BJ) 11.1% on 14, r²SCAN-D4 15.0% on 14, B2GP-PLYP-D3(BJ) 5.4% on 14, CCSD(T) 1.2% on 14.", "On 16 measured thresholds of dissociative ionisation (of halomethanes, three hydrides and three carbonyls), ωB97M-V is off by a mean of 0.25 eV (2.1%), which passes the limit of 3% that was set beforehand, as do its trends. It had no case like this one, so this counts as unchecked.", "Vertical affinities and the other thresholds have no check of their own."], "check_of_the_search": "120 of these molecules, of up to 25 atoms, were drawn at random and calculated again from other starts, with twice the search. Of 63 main-group ones, 59 kept their ionisation energies and adiabatic affinity within 0.05 eV (about 0.5% of an ionisation energy), and in 1 a value changed by over 0.2 eV or only one search found the ion. Of 57 with a transition metal, 54 kept their ionisation energies and adiabatic affinity within 0.05 eV (about 0.5% of an ionisation energy), and in none a value changed by over 0.2 eV or only one search found the ion.", "check_in_a_second_code": "Psi4 1.11 repeated ωB97M-V's single points for 56 small molecules drawn at random, from its own first guess and with no search for the electronic state. Of 99 adiabatic ionisation energies and affinities, 88 agree within 0.02 eV (about 0.2% of an ionisation energy, or 1% of an affinity), and 9 differ by over 0.1 eV. In 8 of those Psi4's total energies are the higher, as they would be if it stopped in a higher state. The median difference is 0.3 meV. ", "doubts": ["Some of these results are doubtful; see the notes after them."], "ionisation": {"vertical_ionisation_energy": {"eV": {"ωB97M-V": 7.48, "PBE0-D3(BJ)": 7.83, "r²SCAN-D4": 8.04, "B2GP-PLYP-D3(BJ)": 8.58}, "agreement": "They agree on its sign, and span 1.10 eV (15% of ωB97M-V's).", "of_which_eV": {"spin–orbit": 0.0}}, "adiabatic_ionisation_energy": {"eV": {"ωB97M-V": 7.08, "PBE0-D3(BJ)": 7.58, "r²SCAN-D4": 7.91, "B2GP-PLYP-D3(BJ)": 8.49}, "agreement": "They agree on its sign, and span 1.41 eV (20% of ωB97M-V's).", "of_which_eV": {"zero-point": 0.0, "spin–orbit": 0.0}}, "the_ion's_relaxation_from_the_neutral's_structure_in_ωB97M-V_eV": -0.4, "the_orbital_that_is_emptied_in_ωB97M-V": {"percent_on": {"Mn 3d": 44, "C 2p": 29, "O 2p": 15, "C 2s": 4, "beyond the free atoms' filled and partly filled shells": 5}, "rms_radius_Å": 1.7, "without_that_electron_it_is_a": "singlet"}}, "attachment": {"vertical_electron_affinity": {"eV": {"ωB97M-V": 1.76, "PBE0-D3(BJ)": 1.94, "r²SCAN-D4": 2.14, "B2GP-PLYP-D3(BJ)": 2.82}, "agreement": "They agree on its sign, and span 1.06 eV (60% of ωB97M-V's).", "of_which_eV": {"spin–orbit": 0.0}}, "adiabatic_electron_affinity": {"eV": {"ωB97M-V": 2.24, "PBE0-D3(BJ)": 2.5, "r²SCAN-D4": 2.76, "B2GP-PLYP-D3(BJ)": 3.66}, "agreement": "They agree on its sign, and span 1.42 eV (63% of ωB97M-V's).", "of_which_eV": {"zero-point": 0.0, "spin–orbit": 0.0}}, "anion's_vertical_detachment_energy": {"eV": {"ωB97M-V": 2.92, "PBE0-D3(BJ)": 3.12, "r²SCAN-D4": 3.29, "B2GP-PLYP-D3(BJ)": 4.28}, "agreement": "They agree on its sign, and span 1.36 eV (47% of ωB97M-V's).", "of_which_eV": {"spin–orbit": 0.0}}, "the_ion's_relaxation_from_the_neutral's_structure_in_ωB97M-V_eV": -0.48, "the_extra_electron's_orbital_in_the_relaxed_anion_in_ωB97M-V": {"percent_on": {"Mn 3d": 49, "C 2p": 27, "O 2p": 19}, "rms_radius_Å": 1.7, "without_that_electron_it_is_a": "doublet"}}, "breaking": {"a_threshold_is": "The least energy that an electron has to bring, for two parts at rest in their lowest forms. An ion can appear later than that, since no barrier or rate of breaking is calculated, and attachment happens only at the molecule's resonances, which aren't calculated either. A negative threshold means that the step gives out energy. To break a bond into neutrals or an ion pair, an electron usually has to excite the molecule first, which can take several eV more than the energy given. Only the breaks that are listed were calculated, and another, such as one within a ligand or the loss of H2 or HX, may need less.", "breaks": [{"parts": [{"species": "Mn(CO)4", "name": "tetracarbonylmanganese", "spins": {"Mn(CO)4": "doublet", "Mn(CO)4⁺": "quintet", "Mn(CO)4⁻": "triplet"}, "in_ωB97M-V_eV": {"adiabatic ionisation energy": 6.46, "adiabatic electron affinity": 1.96}}, {"species": "CO", "name": "carbon monoxide", "spins": {"CO": "singlet", "CO⁺": "doublet"}, "in_ωB97M-V_eV": {"adiabatic ionisation energy": 14.21}, "notes": ["No form of CO⁻ was found that holds its electron and lies less than 1 eV above CO, in ωB97X-D3(BJ) and without zero-point energy."]}], "thresholds": [{"bond dissociation energy at 0 K": "Mn(CO)5 → Mn(CO)4 + CO", "eV": {"ωB97M-V": 1.72, "PBE0-D3(BJ)": 1.84, "r²SCAN-D4": 2.05, "B2GP-PLYP-D3(BJ)": 2.77}, "agreement": "They agree on its sign, and span 1.05 eV (61% of ωB97M-V's).", "of_which_eV": {"zero-point": -0.13, "spin–orbit": 0.0}}, {"dissociative ionisation": "e⁻ + Mn(CO)5 → Mn(CO)4⁺ + CO + 2 e⁻", "eV": {"ωB97M-V": 8.18, "PBE0-D3(BJ)": 8.91, "r²SCAN-D4": 9.96, "B2GP-PLYP-D3(BJ)": 10.51}, "agreement": "They agree on its sign, and span 2.33 eV (28% of ωB97M-V's).", "of_which_eV": {"zero-point": -0.23, "spin–orbit": 0.0}, "dissociation_energy_of_Mn(CO)5⁺_into_these_in_ωB97M-V_eV": 1.1}, {"dissociative ionisation": "e⁻ + Mn(CO)5 → Mn(CO)4 + CO⁺ + 2 e⁻", "eV": {"ωB97M-V": 15.93, "PBE0-D3(BJ)": 15.82, "r²SCAN-D4": 15.88, "B2GP-PLYP-D3(BJ)": 16.8}, "agreement": "They agree on its sign, and span 0.98 eV (6% of ωB97M-V's).", "of_which_eV": {"zero-point": -0.12, "spin–orbit": 0.0}, "dissociation_energy_of_Mn(CO)5⁺_into_these_in_ωB97M-V_eV": 8.85}, {"dissociative attachment": "e⁻ + Mn(CO)5 → Mn(CO)4⁻ + CO", "eV": {"ωB97M-V": -0.24, "PBE0-D3(BJ)": -0.31, "r²SCAN-D4": -0.46, "B2GP-PLYP-D3(BJ)": -0.78}, "agreement": "They agree on its sign, and span 0.54 eV (225% of ωB97M-V's).", "of_which_eV": {"zero-point": -0.13, "spin–orbit": 0.0}, "dissociation_energy_of_Mn(CO)5⁻_into_these_in_ωB97M-V_eV": 2.0}, {"ion pair": "e⁻ + Mn(CO)5 → Mn(CO)4⁻ + CO⁺ + e⁻", "eV": {"ωB97M-V": 13.97, "PBE0-D3(BJ)": 13.66, "r²SCAN-D4": 13.37, "B2GP-PLYP-D3(BJ)": 13.25}, "agreement": "They agree on its sign, and span 0.72 eV (5% of ωB97M-V's).", "of_which_eV": {"zero-point": -0.13, "spin–orbit": 0.0}}]}], "notes": ["In ωB97M-V the lowest dissociative ionisation here is e⁻ + Mn(CO)5 → Mn(CO)4⁺ + CO + 2 e⁻, at 8.18 eV. It's the lowest in the other methods too."]}, "structures": [{"species": "Mn(CO)5", "spin": "doublet", "⟨S²⟩_in_ωB97M-V": 0.76, "in_ωB97X-D3(BJ)": {"parts": [{"part": "Mn", "count": 1, "Hirshfeld_charge_e": -0.04, "Hirshfeld_spin": 0.6}, {"part": "CO", "count": 4, "distances_Å": {"Mn–C": 1.861}, "Hirshfeld_charge_e": 0.02, "Hirshfeld_spin": 0.1}, {"part": "CO", "count": 1, "distances_Å": {"Mn–C": 1.821}, "Hirshfeld_charge_e": -0.03, "Hirshfeld_spin": 0.0}], "angles_degrees": {"C–Mn–C": [89, 96, 97, 167]}, "zero_point_energy_eV": 1.16, "atoms_Å": "Mn 0.000 0.000 0.000; C 1.699 0.538 -0.533; O 2.731 0.872 -0.874; C -0.838 0.389 -1.570; O -1.363 0.632 -2.552; C -1.508 -0.626 0.892; O -2.440 -1.005 1.422; C -0.251 1.665 0.792; O -0.410 2.688 1.262; C 0.447 -1.754 -0.429; O 0.713 -2.825 -0.704"}}, {"species": "Mn(CO)5⁺", "spin": "singlet", "spins_relaxed": ["singlet", "triplet", "quintet"], "electronic_energies_of_other_low_spins_over_this_one_eV": {"triplet": {"ωB97M-V": 0.42, "PBE0-D3(BJ)": 0.43, "r²SCAN-D4": 0.67, "B2GP-PLYP-D3(BJ)": 0.79}}, "starts_relaxed": {"by the learned potential": 48, "by DFT": 6}, "in_ωB97X-D3(BJ)": {"parts": [{"part": "Mn", "count": 1, "Hirshfeld_charge_e": 0.16}, {"part": "CO", "count": 4, "distances_Å": {"Mn–C": 1.926}, "Hirshfeld_charge_e": 0.18}, {"part": "CO", "count": 1, "distances_Å": {"Mn–C": 1.857}, "Hirshfeld_charge_e": 0.13}], "angles_degrees": {"C–Mn–C": [90, 91, 178]}, "zero_point_energy_eV": 1.161, "atoms_Å": "Mn 0.000 0.000 0.000; C 1.686 0.606 -0.705; O 2.655 0.967 -1.142; C -0.856 0.394 -1.600; O -1.378 0.632 -2.569; C -1.650 -0.623 0.774; O -2.626 -0.980 1.198; C -0.352 1.771 0.670; O -0.569 2.811 1.034; C 0.389 -1.788 -0.603; O 0.601 -2.823 -0.981"}}, {"species": "Mn(CO)5⁻", "spin": "singlet", "spins_relaxed": ["singlet", "triplet"], "starts_relaxed": {"by the learned potential": 19, "by DFT": 4}, "in_ωB97X-D3(BJ)": {"parts": [{"part": "Mn", "count": 1, "Hirshfeld_charge_e": -0.17}, {"part": "CO", "count": 3, "distances_Å": {"Mn–C": 1.791}, "Hirshfeld_charge_e": -0.19}, {"part": "CO", "count": 2, "distances_Å": {"Mn–C": 1.816}, "Hirshfeld_charge_e": -0.12}], "angles_degrees": {"C–Mn–C": [90, 120, 180]}, "zero_point_energy_eV": 1.163, "atoms_Å": "Mn 0.000 0.000 0.000; C -0.684 -1.441 0.815; O -1.125 -2.373 1.344; C -1.234 1.050 0.819; O -2.018 1.718 1.339; C 1.315 0.929 0.785; O 2.166 1.530 1.292; C 1.234 -1.049 -0.819; O 2.019 -1.716 -1.338; C -0.628 0.510 -1.598; O -1.037 0.840 -2.631"}}], "notes_on_the_results": {"doubts": ["ωB97M-V lies 0.74 eV outside the other functionals' range for e⁻ + Mn(CO)5 → Mn(CO)4⁺ + CO + 2 e⁻ (and over 0.3 eV for the vertical ionisation energy, the adiabatic ionisation energy and 1 more threshold), so the main value is unsure. In smaller compounds of transition metals where it did so, CCSD(T) usually lay towards the others.", "The double hybrid lies 0.98 eV outside the other functionals' range for the anion's vertical detachment energy (and over 0.6 eV for the vertical electron affinity, the adiabatic electron affinity and 2 thresholds). Either side may be wrong, as where one determinant describes a species badly.", "The quartet of Mn(CO)4 lies too close to its doublet to be sure of its spin.", "In the reference determinant of B2GP-PLYP-D3(BJ), Mn(CO)4 is a mixture of spins (⟨S²⟩ is 1.08, against 0.75 for a pure doublet), which makes B2GP-PLYP-D3(BJ) less sure.", "The methods disagree on the spin of Mn(CO)4⁺: the triplet is lower in r²SCAN-D4 and B2GP-PLYP-D3(BJ), by up to 0.14 eV. The relaxed Mn(CO)4⁺ is taken as the quintet in every method.", "The methods disagree on the spin of Mn(CO)4⁺: the singlet is lower in r²SCAN-D4, by up to 0.07 eV. The relaxed Mn(CO)4⁺ is taken as the quintet in every method."]}, "run_times": ["ωB97X-D3(BJ) relaxations of a neutral species, with its vibrations, and its single points in four functionals and with spin–orbit coupling, and its ions at that structure, its Hartree–Fock orbitals and its dipole in small fields, in PySCF, 2 runs (9 to 11 atoms): 2,385 to 3,378 s each on 8 vCPUs (AMD EPYC).", "search over the ions' shapes, conformers and spins, with the learned potential OrbMol-v2, 2 runs (9 to 11 atoms): 34 to 71 s each on 4 vCPUs (AMD EPYC).", "ωB97X-D3(BJ) relaxations of a cation, with its vibrations, and its single points in four functionals and with spin–orbit coupling, in PySCF, 2 runs (9 to 11 atoms): 2,099 to 2,219 s each on 8 vCPUs (AMD EPYC).", "ωB97X-D3(BJ) relaxations of an anion, with its vibrations, and its single points in four functionals and with spin–orbit coupling, in PySCF, 2 runs (9 to 11 atoms): 2,602 to 3,383 s each on 8 vCPUs (AMD EPYC).", "ωB97X-D3(BJ) relaxations of a neutral species, with its vibrations, and its single points in four functionals and with spin–orbit coupling, and its ions at that structure, its Hartree–Fock orbitals and its dipole in small fields, in PySCF (2 atoms): 21 s on 4 vCPUs (AMD EPYC).", "ωB97X-D3(BJ) relaxations of a cation, with its vibrations, and its single points in four functionals and with spin–orbit coupling, in PySCF (2 atoms): 26 s on 4 vCPUs (AMD EPYC).", "ωB97X-D3(BJ) relaxations of an anion, in PySCF (2 atoms): 14 s on 4 vCPUs (AMD EPYC)."]}